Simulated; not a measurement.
{"step": "BBB* → B2* + B*", "face": "IrAl(110)", "about": "Part of a survey of atoms and small clusters of C, B, Si and P, some with N or O, which a precursor or co-reactant might leave in the thermal atomic layer deposition of IrAl on itself. The slab was cut from the crystal at rev-vdW-DF2's lattice (a = 3.006 Å), and is 6.5 Å thick, with its lowest 50% of atoms held and Al and Ir outermost. In rev-vdW-DF2 it had the lowest surface energy, by only 1 to 3%, of 8 endings of 5 low-index faces that aren't polar, each in its smallest cell, at chemical potentials midway between those of the film's equilibria with its two neighbouring solids. In rev-vdW-DF2's tests of this slab with Cl, CO and an adatom, a finer k-mesh than the energies' moved an energy of adsorption by up to 0.04 eV (2.2%), a wider cell (where the site was the same) by 0.02 eV (1.0%), and more held layers by 0.08 eV (4.1%), where the percentages are of those energies' mean size.", "method": "Plane-wave PAW DFT in our DFT code. rev-vdW-DF2 made the structures and vibrations, from starts that learned potentials proposed, and r²SCAN+rVV10, optB88-vdW and RPBE are single points on those structures. optB88-vdW is close kin to rev-vdW-DF2, so their agreement shows little, and RPBE has no dispersion, so it binds large fragments too weakly. A star marks what is adsorbed. Each fragment is alone in its cell on a clean face, where a film that grows is crowded and rough. Energies are electronic, with no zero-point energy unless they say so. The slab is Al32Ir32, with its lowest 32 atoms held, in a cell of 1.02 nm² by 22.5 Å, with a dipole correction. Its k-mesh is 2×2 shifted for structures and 3×3 for energies, which are extrapolated from a Gaussian smearing of 0.2 eV. Each energy had a search for lower electronic states. rev-vdW-DF2's also tested for a magnet, and the other methods have spin only where it found one. Wavenumbers are with the slab held still, so by the reduced mass the stretch of a bond to one of its atoms is too low, by up to about half where that atom is much the lighter. Reactants and products are each at their lowest found, and apart, from runs that aren't among those timed here. Atoms count as bonded within 1.22 times the sum of their covalent radii plus 0.1 Å, and hollows of different stacking aren't told apart.", "search": "The learned potential PET-MAD began 18 scans and 40 guesses with the bonds half made, and refined the lowest, which it also tried at 24 other places. Another learned potential climbed from 32 copies of the lowest tops. DFT tried 3 of the lowest paths, and a lower one may exist. Moves between sites and conformers are taken to be faster than the step. One calculator jumped between all these structures, which is the likely cause of any warning on its trajectory's energy.", "known_errors": ["Against 15 barriers of small molecules on Ru, Rh, Ir and NiAl, derived from measurements (three are those of functionals that match molecular beams, one of them RPBE), the mean absolute error was 0.41 eV (46% of the mean size) in rev-vdW-DF2, 0.50 (55%) in r²SCAN+rVV10, 0.35 (39%) in optB88-vdW and 0.16 (18%) in RPBE. On average rev-vdW-DF2 put the 7 from the gas 0.56 eV (77%) too low, the 5 splittings on the surface 0.29 eV (31%) too low and the 3 recombinations 0.28 eV (22%) too high. In rev-vdW-DF2, 29 differences between them of over 0.2 eV (0.87 on average) were 58% off, and 86% had the right sign. So rev-vdW-DF2 missed our pass mark (0.2 eV and 25%, with differences under 50% off and 85% right in sign). RPBE met it. Trends between faces are barely tested. No measured case had a halogen, a precursor or a large ligand, or was on Mo or a silicide.", "No measured case had B, Si, P, a bare cluster or a C–C scission, and the error in an energy of formation grows with each atom.", "A random 162 steps were searched again on PET-MAD alone, about three times as hard and from another seed. In rev-vdW-DF2 its top was over 0.1 eV lower (about 14% of a typical barrier) in 24, and that much higher in 11. Only 10 of the lower ones were converged saddles that lead to the products, and those were at most 0.5 eV lower.", "As a test of the program alone, VASP made r²SCAN+rVV10 single points on the same structures for 1099 steps of smaller fragments without spin. Its barriers differed from our DFT code's by a mean 0.004 eV (0.6% of their mean size), and by at most 0.03."], "outcome": "The top is a saddle that was converged on DFT's forces, with a negative curvature along its mode. DFT relaxations from its two sides gave the structures before and after it. Those could stop at 0.05 eV/Å, so either may be a shelf and no true minimum.", "top_above_the_reactants_eV": {"rev-vdW-DF2": 1.12, "r²SCAN+rVV10": 1.12, "optB88-vdW": 1.21, "RPBE": 1.11, "range": "0.10 eV, 9% of their mean size (0.09 eV without RPBE)"}, "reaction_energy_eV": {"rev-vdW-DF2": 0.25, "r²SCAN+rVV10": 0.16, "optB88-vdW": 0.31, "RPBE": 0.35, "range": "0.19 eV, 71% of their mean size (0.15 eV without RPBE)", "signs": "agree"}, "rates": {"about": "By transition-state theory, at kT/h over the highest in free energy of the top and the two sides, with no tunnelling, diffusion or count of equivalent paths. Where two fragments meet, a constant is per site, and is to be multiplied by both coverages. The adsorbate's atoms vibrate harmonically on a rigid slab, with imaginary modes and those under 50 cm⁻¹ raised to that, which understates the entropy of what is loosely bound.", "°C": [200, 300, 400], "forward": {"rev-vdW-DF2_zero_point_change_to_the_top_eV": -0.04, "rev-vdW-DF2_prefactor_over_the_top_at_300_°C_per_s": "6.3e+12", "log10_rate_constant_per_s": {"rev-vdW-DF2": [1.3, 3.3, 4.8], "r²SCAN+rVV10": [1.3, 3.4, 4.8], "optB88-vdW": [0.3, 2.5, 4.1], "RPBE": [1.4, 3.4, 4.9], "range": [1.1, 0.9, 0.8], "range_without_RPBE": [1.0, 0.9, 0.7]}}, "backward": {"rev-vdW-DF2_zero_point_change_to_the_top_eV": -0.03, "rev-vdW-DF2_prefactor_over_the_top_at_300_°C_per_s": "7.0e+12", "log10_rate_constant_per_s": {"rev-vdW-DF2": [3.9, 5.5, 6.6], "r²SCAN+rVV10": [3.0, 4.7, 6.0], "optB88-vdW": [3.6, 5.3, 6.4], "RPBE": [5.1, 6.5, 7.5], "range": [2.1, 1.8, 1.5], "range_without_RPBE": [0.9, 0.8, 0.6]}}}, "in_rev-vdW-DF2": {"apart": {"BBB*": "B to 1 Al and 2 Ir; B to 2 Al and 1 Ir (×2)", "B*": "B to 2 Al and 2 Ir", "B2*": "B to 1 Al and 2 Ir; B to 2 Al and 2 Ir"}, "along_the_path": {"before": {"eV_against_the_top_on_the_structures_mesh": -0.23, "parting_B1–B2_Å": 1.74, "bonded": "B to 1 Al and 2 Ir (×2); B to 2 Al and 2 Ir"}, "top": {"eV_against_the_top_on_the_structures_mesh": 0.0, "parting_B1–B2_Å": 2.28, "bonded": "B to 1 Al and 2 Ir (×2); B to 2 Al and 2 Ir"}, "after": {"eV_against_the_top_on_the_structures_mesh": -0.18, "parting_B1–B2_Å": 2.92, "bonded": "B to 2 Al and 2 Ir (×2); B to 1 Al and 2 Ir"}}, "at_the_top": {"bonds_to_the_slab_Å": {"B1–Ir(s)": [1.99, 2.0], "B1–Al(s)": [2.32], "B2–Al(s)": [2.11, 2.22], "B2–Ir(s)": [2.3, 2.34], "B3–Ir(s)": [2.08, 2.09], "B3–Al(s)": [2.11]}, "own_bonds_Å": {"B2–B3": 1.69}, "bader_charge_e": -0.58, "bader_charges_e": {"B1": 0.19, "B2": -0.7, "B3": -0.07}, "work_function_eV": {"clean": 5.22, "with_it": 5.11}, "d_band_centre_of_the_bonded_atoms_when_clean_eV": -1.69, "largest_move_of_a_slab_atom_Å": 0.51, "wavenumbers_cm-1": "178i 316 382 468 523 549 594 599 823", "structure_Å": "B1 0.00 0.00 1.17; B2 2.27 -0.03 1.01; B3 2.60 -1.67 1.14; Al(s) 1.23 -1.20 -0.40; Ir(s) -1.19 -0.92 -0.13; Ir(s) 0.75 1.38 -0.07; Al(s) 3.38 1.66 0.08; Ir(s) 4.07 -0.90 -0.13; Ir(s) 2.44 -3.35 -0.09"}}, "run_times": ["a search for a fragment's poses with the learned potential PET-MAD (67 atoms): 261 s on 16 vCPUs (AMD EPYC).", "a search for a step's saddles with the learned potential PET-MAD (67 atoms): 449 s on 16 vCPUs (Intel Xeon).", "rev-vdW-DF2 search for a saddle and its ends in our DFT code, with the learned potential PET-MAD choosing the steps, 2 runs (67 atoms): 377 to 701 s each on 16 vCPUs (AMD EPYC, Intel Xeon).", "rev-vdW-DF2 relaxation of a slab in our DFT code (64 atoms): 18 s on 16 vCPUs (AMD EPYC).", "rev-vdW-DF2 single point on a slab in our DFT code, with a search for lower electronic states, 3 runs (64 to 67 atoms): 18 to 173 s each on 16 vCPUs (AMD EPYC).", "r²SCAN+rVV10 single point on a slab in our DFT code, with a search for lower electronic states, 2 runs (64 to 67 atoms): 67 to 89 s each on 16 vCPUs (AMD EPYC).", "optB88-vdW single point on a slab in our DFT code, with a search for lower electronic states, 2 runs (64 to 67 atoms): 24 to 63 s each on 16 vCPUs (AMD EPYC, Intel Xeon).", "RPBE single point on a slab in our DFT code, with a search for lower electronic states, 2 runs (64 to 67 atoms): 18 to 26 s each on 16 vCPUs (AMD EPYC).", "searches for saddles and their ends with a learned potential, and not DFT (67 atoms): 14 s on one shared H100.", "rev-vdW-DF2 force constants of an adsorbate by finite differences in our DFT code (67 atoms): 184 s on 16 vCPUs (AMD EPYC)."]}